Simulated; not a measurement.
{"material": "TiSi₂ on AlGaAs₂(110)", "family": "semiconductors under one contact", "design": {"semiconductor": "AlGaAs2", "face": "(110)", "contact": "TiSi2"}, "name": "TiSi₂ on AlGaAs₂(110)", "semiconductor": "AlGaAs2", "semiconductor_face": "(110)", "contact": "TiSi2", "contact_structure": "C54", "contact_space_group": "Fddd", "spin": "none, so any magnetic order is left out", "terminating_element": null, "segregated_element": null, "method": "Periodic cells of alternating semiconductor and contact, each with two interfaces and its own orientation of the contact, which takes the strain. The learned potential PET-MAD chose each cell's endings and arrangement. Our DFT code then relaxed all but the semiconductor's middle in r²SCAN (PAW, 480 eV). A barrier joins r²SCAN's Fermi level to the bulk's HSE06 band edges through the electrostatic potential in that middle, with spin–orbit coupling in the valence edge. It and the interface energy are means of the cell's two interfaces. The interface energy is against the bulk semiconductor and the strained contact, whose strain energy is the learned potential's, at the chemical potentials given, which are in the middle of any range that is left free, and against the pure element for any added atoms. That with no reservoir has each cell at the potentials that favour it least, of those that the two crystals allow with the difference between the two mixed elements held as given. A relaxation has settled once its forces are under 0.12 eV/Å and the next step promises under 0.03 eV, or once they are under 0.35 eV/Å and two steps have gained under 0.03 eV.", "check_against_measurements": {"summary": "The calculated electron barriers were compared with 84 published values, for cleanly laid metals and a few silicides on 16 semiconductors, and their difference between two semiconductors under one contact was 0.42 eV off (root mean square), or 0.38 eV without two partly finished cases. Diamond, SiC, GaN and ZnO were then set aside, as their barriers had been 0.6 to 1.2 eV off in separate checks of changing the contact, and on the other eleven it was 0.30 eV off, against 0.58 eV for predicting none, with barriers that were 0.16 eV too low on average, and nearly 0.4 eV on ZnS, ZnTe and CdTe. The difference between two contacts on one III–V crystal was worse than predicting none, and so was that between two nitrides or other such compounds on Si or Ge. On Ge, counting a later comparison, six of the seven contacts that were calculated under 0.35 eV measure 0.49 to 0.60. The ordered alloys, InAs, GaSb, AlSb, AlP, BP, BAs, BeTe, CdSe, the polar faces of CdS, compound contacts on any of these but Si and Ge, hole barriers, interface energies and the effect of changing the face are unchecked.", "properties": {"electron barrier": {"bar": "missed, with an error in a change of 0.42 eV, against a bar of 0.40 and 1.50 for predicting no change, once two partly finished cases are counted", "least_change_taken_as_resolved": "0.45 eV"}}, "failed": {"a barrier's change between two contacts on one III–V crystal": "an error in a change of 0.22 eV, against a bar of 0.40 and 0.17 for predicting no change", "a barrier's change between two nitrides or other such compounds on Si or Ge": "an error in a change of 0.36 eV, against a bar of 0.40 and 0.26 for predicting no change"}}, "notes": ["arsenic's chemical potential is against its layers as r²SCAN relaxed them, which lie much further apart than in grey arsenic", "every interface is clean and at 0 K; the search lets the outer 3 to 4 Å of each crystal mix, which for a reactive metal can take up most or all of the contact, as that may be only 11 Å thick", "the search is short and can miss the lowest arrangement, and the barriers have no image lowering or band bending", "the k-mesh is shifted to leave out the zone's centre, so states at a band's very edge aren't sampled; a negative barrier means that the Fermi level lies in the band, and its size is rough", "VASP supplied the band edges' small steps from the k-mesh to the true extrema, and the spin–orbit shift", "the two mixed elements' chemical potentials differ as the energies of formation of AlAs and GaAs do, or as nearly as the contact allows", "AlGaAs₂ is an ordered crystal, which stands for the alloy with equal parts", "a parent compound's calculated gap is 0.2 to 0.4 eV too narrow, so this crystal's is probably narrower than the real alloy's"], "caution": "Some of these results are doubtful; see the notes after them.", "electron_barrier_eV": 0.84, "hole_barrier_eV": 0.9, "hse06_band_gap_eV": 1.74, "interface_energy_J_per_m2": 1.2, "interface_energy_with_no_reservoir_J_per_m2": 1.77, "values_are": "means over the cells", "cells_without_a_result": 0, "barrier_standard_error_eV": 0.07, "barrier_standard_error_is": "from the 0.14 eV by which such a contact's cells usually scatter", "chemical_potentials_against_the_elements_eV": {"Al": -0.79, "Ga": -0.45, "As": -0.45, "Ti": -0.79, "Si": -0.4}, "cells": [{"contact_face": "(111)", "contact_strains_percent": [5.7, -4.5], "area_angstrom2": 45.5, "formula": "Al12As28Ga13Si25Ti16", "electron_barrier_eV": 0.82, "hole_barrier_eV": 0.92, "interface_energy_J_per_m2": 0.86, "rough_electron_barriers_at_the_semiconductors_upper_and_lower_faces_from_the_field_in_its_middle_eV": [1.02, 0.62], "k_mesh": [6, 4, 1], "largest_force_eV_per_angstrom": 0.101, "relaxation_settled": true, "thickest_mixed_layer_angstrom": 0.0, "contact_atoms": 41, "contact_atoms_over_3.6_angstrom_from_the_semiconductors": 24, "structure_from_the_learned_potential": {"lattice_angstrom": [[0.0, 5.667, 0.0], [-8.029, 0.0, 0.0], [3.916, 0.054, 39.527]], "species": ["Si", "Si", "Si", "Si", "Si", "Si", "Ti", "Ti", "Ti", "Ti", "As", "As", "As", "As", "Ga", "Ga", "Al", "Al", "As", "As", "Ga", "As", "Ga", "As", "Al", "Al", "As", "As", "Ga", "As", "Ga", "As", "Al", "Al", "As", "As", "Ga", "As", "Ga", "As", "Al", "Al", "As", "As", "Ga", "As", "Ga", "As", "As", "As", "Al", "Al", "Ga", "As", "Ga", "As", "As", "Al", "Al", "As", "Ga", "As", "As", "Ti", "Ti", "Si", "Ti", "Ti", "Si", "Si", "Si", "Si", "Si", "Si", "Si", "Si", "Ti", "Ti", "Ti", "Ti", "Si", "Si", "Si", "Si", "Si", "Si", "Si", "Si", "Ti", "Ti", "Ti", "Ti", "Si", "Si"], "cartesian_positions_angstrom": [[-1.523, 3.578, -14.746], [-5.586, 0.85, -14.73], [-7.219, 4.629, -14.465], [-3.218, 1.711, -14.32], [-4.089, 4.791, -13.803], [-7.979, 1.723, -13.556], [-1.56, 5.513, -13.154], [-5.669, 2.77, -13.06], [-6.257, 5.585, -12.346], [-2.127, 2.744, -12.334], [-7.971, 3.863, -11.746], [-4.008, 4.205, -11.54], [-6.009, 1.594, -10.288], [-1.97, 1.424, -10.118], [-7.992, 5.69, -9.961], [-4.043, 5.892, -9.753], [-1.983, 2.815, -8.058], [-6.041, 2.813, -8.072], [-8.015, 4.239, -8.008], [-4.024, 4.21, -7.994], [-4.015, 0.0, -6.022], [-6.022, 1.422, -6.022], [0.0, 0.0, -6.022], [-2.007, 1.422, -6.022], [-6.022, 2.833, -4.015], [-2.007, 2.833, -4.015], [-4.015, 4.245, -4.015], [0.0, 4.245, -4.015], [-4.015, 0.0, -2.007], [-6.022, 1.422, -2.007], [0.0, 0.0, -2.007], [-2.007, 1.422, -2.007], [-6.022, 2.833, 0.0], [-2.007, 2.833, 0.0], [-4.015, 4.245, 0.0], [0.0, 4.245, 0.0], [-4.015, 0.0, 2.007], [-6.022, 1.422, 2.007], [0.0, 0.0, 2.007], [-2.007, 1.422, 2.007], [-6.022, 2.833, 4.015], [-2.007, 2.833, 4.015], [-4.015, 4.245, 4.015], [0.0, 4.245, 4.015], [-4.015, 0.0, 6.022], [-6.022, 1.422, 6.022], [0.0, 0.0, 6.022], [-2.007, 1.422, 6.022], [-0.01, 4.226, 8.0], [-4.009, 4.257, 8.076], [-6.002, 2.835, 8.01], [-2.031, 2.824, 8.048], [-0.031, 5.707, 9.947], [-5.995, 1.393, 9.982], [-3.994, 5.622, 10.159], [-2.04, 1.444, 10.106], [-0.029, 4.13, 11.836], [-5.895, 2.93, 11.869], [-2.145, 2.828, 12.158], [-4.011, 4.404, 12.333], [-7.956, 5.648, 13.678], [-5.958, 1.495, 13.808], [-2.454, 1.508, 14.435], [-4.284, 5.398, 15.016], [-0.146, 2.364, 15.18], [-6.547, 4.306, 15.267], [-4.985, 2.441, 16.068], [-0.963, 5.348, 16.093], [-2.616, 3.458, 16.188], [-6.696, 0.656, 16.562], [-3.375, 0.574, 17.27], [-7.373, 3.373, 17.398], [-5.027, 4.437, 17.616], [-1.062, 1.637, 17.639], [-1.778, 4.481, 18.481], [-5.769, 1.616, 18.586], [-3.403, 2.561, 18.841], [-7.432, 5.386, 18.928], [-0.097, 2.588, 19.802], [-4.112, 5.421, 19.782], [-1.737, 0.665, 20.126], [-5.749, 3.522, 20.159], [-2.494, 3.521, 21.025], [-6.488, 0.687, 21.062], [-0.175, 4.553, 21.362], [-4.164, 1.715, 21.356], [-0.904, 1.71, 22.238], [-4.916, 4.553, 22.257], [-2.538, 5.488, 22.604], [-6.562, 2.646, 22.635], [-7.252, 5.531, 23.496], [-3.26, 2.701, 23.52], [-0.866, 3.572, 23.829], [-4.887, 0.777, 23.865]]}, "structure_relaxed_in_r2scan": {"lattice_angstrom": [[0.0, 5.667, 0.0], [-8.029, 0.0, 0.0], [3.894, 0.0, 39.57]], "species": ["Si", "Si", "Si", "Si", "Si", "Si", "Ti", "Ti", "Ti", "Ti", "As", "As", "As", "As", "Ga", "Ga", "Al", "Al", "As", "As", "Ga", "As", "Ga", "As", "Al", "Al", "As", "As", "Ga", "As", "Ga", "As", "Al", "Al", "As", "As", "Ga", "As", "Ga", "As", "Al", "Al", "As", "As", "Ga", "As", "Ga", "As", "As", "As", "Al", "Al", "Ga", "As", "Ga", "As", "As", "Al", "Al", "As", "Ga", "As", "As", "Ti", "Ti", "Si", "Ti", "Ti", "Si", "Si", "Si", "Si", "Si", "Si", "Si", "Si", "Ti", "Ti", "Ti", "Ti", "Si", "Si", "Si", "Si", "Si", "Si", "Si", "Si", "Ti", "Ti", "Ti", "Ti", "Si", "Si"], "cartesian_positions_angstrom": [[-1.51, 3.586, -14.772], [-5.55, 0.864, -14.744], [-7.196, 4.656, -14.505], [-3.191, 1.726, -14.343], [-4.07, 4.773, -13.822], [-7.944, 1.715, -13.565], [-1.557, 5.517, -13.189], [-5.654, 2.802, -13.151], [-6.272, 5.57, -12.343], [-2.119, 2.768, -12.318], [-8.0, 3.898, -11.751], [-4.01, 4.209, -11.553], [-6.025, 1.584, -10.272], [-1.994, 1.415, -10.104], [-8.004, 5.69, -9.958], [-4.071, 5.864, -9.751], [-1.984, 2.817, -8.067], [-6.039, 2.803, -8.079], [-8.014, 4.241, -8.0], [-4.026, 4.202, -7.972], [-4.015, 0.0, -6.022], [-6.022, 1.422, -6.022], [0.0, 0.0, -6.022], [-2.007, 1.422, -6.022], [-6.022, 2.833, -4.015], [-2.007, 2.833, -4.015], [-4.015, 4.245, -4.015], [0.0, 4.245, -4.015], [-4.015, 0.0, -2.007], [-6.022, 1.422, -2.007], [0.0, 0.0, -2.007], [-2.007, 1.422, -2.007], [-6.022, 2.833, 0.0], [-2.007, 2.833, 0.0], [-4.015, 4.245, 0.0], [0.0, 4.245, 0.0], [-4.015, 0.0, 2.007], [-6.022, 1.422, 2.007], [0.0, 0.0, 2.007], [-2.007, 1.422, 2.007], [-6.022, 2.833, 4.015], [-2.007, 2.833, 4.015], [-4.015, 4.245, 4.015], [0.0, 4.245, 4.015], [-4.015, 0.0, 6.022], [-6.022, 1.422, 6.022], [0.0, 0.0, 6.022], [-2.007, 1.422, 6.022], [-0.011, 4.234, 7.988], [-4.015, 4.269, 8.067], [-6.006, 2.838, 8.02], [-2.034, 2.834, 8.054], [-0.043, 5.713, 9.938], [-6.01, 1.402, 9.995], [-4.001, 5.627, 10.155], [-2.046, 1.448, 10.104], [-0.059, 4.171, 11.831], [-5.924, 2.955, 11.89], [-2.148, 2.828, 12.174], [-4.013, 4.408, 12.314], [-7.978, 5.689, 13.671], [-5.979, 1.485, 13.811], [-2.443, 1.493, 14.448], [-4.294, 5.424, 15.0], [-0.12, 2.355, 15.185], [-6.579, 4.332, 15.233], [-4.98, 2.454, 16.04], [-0.942, 5.35, 16.098], [-2.619, 3.472, 16.134], [-6.657, 0.648, 16.557], [-3.399, 0.574, 17.271], [-7.395, 3.403, 17.378], [-5.001, 4.411, 17.612], [-1.031, 1.614, 17.65], [-1.746, 4.456, 18.518], [-5.724, 1.592, 18.608], [-3.382, 2.567, 18.807], [-7.412, 5.403, 18.905], [-0.09, 2.565, 19.823], [-4.106, 5.404, 19.783], [-1.76, 0.692, 20.111], [-5.773, 3.551, 20.14], [-2.509, 3.537, 21.019], [-6.492, 0.69, 21.06], [-0.141, 4.536, 21.359], [-4.134, 1.686, 21.371], [-0.875, 1.673, 22.263], [-4.885, 4.507, 22.278], [-2.545, 5.487, 22.619], [-6.559, 2.635, 22.631], [-7.257, 5.495, 23.524], [-3.249, 2.648, 23.554], [-0.897, 3.579, 23.799], [-4.917, 0.768, 23.871]]}}, {"contact_face": "(111)", "contact_strains_percent": [4.5, -3.4], "area_angstrom2": 91.0, "formula": "Al28As60Ga32Si56Ti33", "electron_barrier_eV": 0.81, "hole_barrier_eV": 0.93, "interface_energy_J_per_m2": 1.28, "rough_electron_barriers_at_the_semiconductors_upper_and_lower_faces_from_the_field_in_its_middle_eV": [0.74, 0.88], "k_mesh": [4, 4, 1], "largest_force_eV_per_angstrom": 0.106, "relaxation_settled": true, "thickest_mixed_layer_angstrom": 0.4, "contact_atoms": 89, "contact_atoms_over_3.6_angstrom_from_the_semiconductors": 57, "structure_from_the_learned_potential": {"lattice_angstrom": [[8.029, 5.667, 0.0], [-8.029, 5.667, 0.0], [-4.821, -1.521, 44.169]], "species": ["Si", "Si", "Si", "Si", "Si", "Si", "Si", "Si", "Si", "Si", "Si", "Si", "Ti", "Ti", "Ti", "Ti", "Ti", "Ti", "Ti", "Ti", "Si", "Si", "Si", "Si", "As", "Ga", "As", "Ga", "As", "As", "Ga", "Ga", "Al", "As", "Al", "Al", "Al", "As", "As", "As", "As", "As", "As", "As", "Ga", "Ga", "Ga", "Ga", "Al", "Al", "Al", "Al", "As", "As", "As", "As", "Ga", "As", "Ga", "As", "Ga", "As", "Ga", "As", "Al", "Al", "Al", "Al", "As", "As", "As", "As", "Ga", "As", "Ga", "As", "Ga", "As", "Ga", "As", "Al", "Al", "Al", "Al", "As", "As", "As", "As", "Ga", "As", "Ga", "As", "Ga", "As", "Ga", "As", "Al", "Al", "Al", "Al", "As", "As", "As", "As", "Ga", "As", "Ga", "As", "Ga", "As", "Ga", "As", "As", "As", "As", "As", "Al", "Al", "Al", "Al", "Ga", "Ga", "As", "Ga", "Ga", "As", "As", "As", "Al", "As", "Al", "As", "Al", "As", "As", "Al", "Ga", "As", "As", "Ga", "As", "Ga", "Ti", "As", "Ga", "Si", "Si", "Si", "Ti", "Si", "Ti", "Ti", "Ti", "Ti", "Ti", "Ti", "Ti", "Si", "Si", "Si", "Si", "Si", "Si", "Si", "Si", "Si", "Si", "Si", "Si", "Si", "Si", "Si", "Si", "Ti", "Ti", "Ti", "Ti", "Ti", "Ti", "Ti", "Ti", "Si", "Si", "Si", "Si", "Si", "Si", "Si", "Si", "Si", "Si", "Si", "Si", "Si", "Si", "Si", "Si", "Ti", "Ti", "Ti", "Ti", "Ti", "Ti", "Ti", "Ti", "Si", "Si", "Si", "Si"], "cartesian_positions_angstrom": [[2.751, 4.719, -18.484], [-3.24, 3.293, -18.468], [-7.272, 6.114, -18.461], [-1.248, 7.564, -18.458], [-0.879, 2.312, -18.288], [-2.922, 9.394, -18.264], [-4.894, 5.165, -18.251], [1.123, 6.594, -18.235], [2.293, 2.27, -17.431], [-1.722, 5.159, -17.314], [0.275, 9.372, -17.302], [4.309, 6.512, -17.23], [2.695, 8.493, -16.96], [0.671, 4.318, -16.969], [-3.31, 7.111, -16.911], [6.779, 5.74, -16.762], [3.73, 3.992, -16.112], [-2.024, 2.764, -16.095], [-0.144, 7.043, -16.046], [-6.122, 5.562, -16.049], [-3.733, 4.59, -15.959], [0.464, 1.993, -15.903], [-1.85, 9.0, -15.809], [2.346, 6.033, -15.736], [1.731, 7.991, -14.535], [-0.553, 4.728, -14.55], [2.408, 2.109, -14.334], [-0.16, 10.962, -14.22], [-1.909, 7.08, -14.132], [6.022, 7.018, -13.97], [4.308, 5.336, -14.008], [-4.1, 5.837, -13.922], [2.033, 8.549, -12.129], [0.008, 4.258, -12.129], [-1.974, 8.456, -12.018], [-1.965, 2.841, -12.017], [2.0, 2.864, -12.021], [-3.989, 4.288, -12.021], [-0.002, 9.896, -12.007], [4.052, 4.193, -11.891], [2.031, 7.082, -10.134], [-6.031, 7.069, -10.055], [-2.005, 7.054, -10.026], [6.02, 7.109, -10.008], [0.011, 5.667, -10.095], [-0.02, 11.347, -10.018], [-4.025, 5.65, -9.989], [4.044, 5.675, -9.965], [2.0, 8.474, -8.065], [2.0, 2.823, -8.037], [-2.001, 8.495, -8.026], [-1.992, 2.851, -8.01], [0.015, 4.259, -8.06], [0.002, 9.901, -8.033], [-4.023, 4.222, -8.009], [4.013, 4.227, -8.001], [-4.015, 5.667, -6.022], [2.007, 7.089, -6.022], [8.029, 5.667, -6.022], [-2.007, 7.089, -6.022], [0.0, 5.667, -6.022], [-2.007, 1.422, -6.022], [4.015, 5.667, -6.022], [2.007, 1.422, -6.022], [2.007, 8.5, -4.015], [-2.007, 8.5, -4.015], [-2.007, 2.833, -4.015], [2.007, 2.833, -4.015], [-4.015, 4.245, -4.015], [0.0, 9.911, -4.015], [0.0, 4.245, -4.015], [4.015, 4.245, -4.015], [-4.015, 5.667, -2.007], [2.007, 7.089, -2.007], [8.029, 5.667, -2.007], [-2.007, 7.089, -2.007], [0.0, 5.667, -2.007], [-2.007, 1.422, -2.007], [4.015, 5.667, -2.007], [2.007, 1.422, -2.007], [2.007, 8.5, 0.0], [-2.007, 8.5, 0.0], [-2.007, 2.833, 0.0], [2.007, 2.833, 0.0], [-4.015, 4.245, 0.0], [0.0, 9.911, 0.0], [0.0, 4.245, 0.0], [4.015, 4.245, 0.0], [-4.015, 5.667, 2.007], [2.007, 7.089, 2.007], [8.029, 5.667, 2.007], [-2.007, 7.089, 2.007], [0.0, 5.667, 2.007], [-2.007, 1.422, 2.007], [4.015, 5.667, 2.007], [2.007, 1.422, 2.007], [2.007, 8.5, 4.015], [-2.007, 8.5, 4.015], [-2.007, 2.833, 4.015], [2.007, 2.833, 4.015], [-4.015, 4.245, 4.015], [0.0, 9.911, 4.015], [0.0, 4.245, 4.015], [4.015, 4.245, 4.015], [-4.015, 5.667, 6.022], [2.007, 7.089, 6.022], [8.029, 5.667, 6.022], [-2.007, 7.089, 6.022], [0.0, 5.667, 6.022], [-2.007, 1.422, 6.022], [4.015, 5.667, 6.022], [2.007, 1.422, 6.022], [0.011, 9.882, 8.002], [3.997, 4.238, 8.034], [-4.027, 4.235, 8.038], [0.004, 4.267, 8.08], [-2.004, 2.86, 7.992], [-2.018, 8.512, 8.004], [1.996, 2.828, 8.025], [2.011, 8.46, 8.068], [0.028, 11.328, 9.962], [-3.99, 5.663, 10.033], [6.003, 7.014, 9.928], [3.978, 5.623, 10.055], [-0.024, 5.705, 10.108], [-2.025, 7.118, 10.02], [-6.008, 7.08, 10.042], [2.014, 7.088, 10.158], [-2.025, 2.8, 11.828], [0.027, 9.853, 11.932], [1.952, 2.904, 11.988], [-3.99, 4.301, 12.087], [-2.023, 8.497, 12.029], [3.982, 4.272, 12.114], [-0.097, 4.257, 12.15], [2.06, 8.497, 12.197], [0.16, 11.267, 13.832], [6.034, 6.992, 13.872], [-2.009, 6.957, 13.936], [3.821, 5.66, 14.186], [1.921, 1.728, 14.137], [-4.189, 5.765, 14.255], [-1.943, 4.217, 14.292], [2.326, 7.811, 14.561], [0.752, 3.986, 14.737], [-0.664, 6.396, 15.884], [1.284, 10.615, 15.953], [3.443, 3.717, 15.992], [-0.124, 1.424, 16.016], [-2.587, 2.266, 16.021], [-2.249, 8.412, 16.128], [-4.349, 4.022, 16.129], [1.924, 5.727, 16.184], [-5.104, 6.894, 16.853], [0.983, 8.242, 16.964], [-0.978, 4.069, 17.0], [5.013, 5.501, 17.046], [-2.704, 5.996, 17.244], [-0.668, 10.242, 17.296], [1.422, 3.237, 17.371], [3.42, 7.448, 17.466], [-1.397, 1.753, 18.296], [-5.457, 4.585, 18.315], [-3.438, 8.855, 18.328], [0.579, 5.998, 18.341], [-7.1, 6.434, 18.473], [-3.103, 3.618, 18.491], [-1.105, 7.845, 18.503], [2.942, 5.026, 18.553], [-3.955, 6.426, 19.426], [0.06, 3.584, 19.452], [2.063, 7.825, 19.503], [6.091, 4.996, 19.465], [-1.548, 5.549, 19.773], [2.49, 2.722, 19.791], [4.516, 6.975, 19.799], [0.479, 9.804, 19.778], [-0.306, 1.238, 20.71], [-4.324, 4.082, 20.72], [-2.322, 8.326, 20.728], [1.684, 5.493, 20.755], [-5.917, 6.056, 21.038], [-1.904, 3.219, 21.054], [0.087, 7.47, 21.059], [4.109, 4.637, 21.066], [-2.753, 6.015, 21.996], [1.258, 3.181, 22.004], [3.271, 7.436, 22.002], [-0.734, 10.263, 21.994], [-4.405, 7.875, 22.214], [-0.398, 5.039, 22.22], [1.625, 9.29, 22.202], [5.644, 6.45, 22.198], [-1.229, 7.829, 23.162], [2.782, 4.982, 23.169], [-3.238, 3.585, 23.156], [-7.24, 6.42, 23.142], [1.195, 6.97, 23.488], [5.21, 4.138, 23.478], [-0.816, 2.728, 23.482], [-4.827, 5.564, 23.481], [2.394, 2.658, 24.437], [-1.597, 5.499, 24.443], [0.401, 9.746, 24.407], [4.406, 6.896, 24.398], [-3.206, 7.476, 24.757], [0.81, 4.62, 24.806], [2.827, 8.897, 24.744], [6.848, 6.046, 24.694]]}, "structure_relaxed_in_r2scan": {"lattice_angstrom": [[8.029, 5.667, 0.0], [-8.029, 5.667, 0.0], [-4.785, -1.569, 44.17]], "species": ["Si", "Si", "Si", "Si", "Si", "Si", "Si", "Si", "Si", "Si", "Si", "Si", "Ti", "Ti", "Ti", "Ti", "Ti", "Ti", "Ti", "Ti", "Si", "Si", "Si", "Si", "As", "Ga", "As", "Ga", "As", "As", "Ga", "Ga", "Al", "As", "Al", "Al", "Al", "As", "As", "As", "As", "As", "As", "As", "Ga", "Ga", "Ga", "Ga", "Al", "Al", "Al", "Al", "As", "As", "As", "As", "Ga", "As", "Ga", "As", "Ga", "As", "Ga", "As", "Al", "Al", "Al", "Al", "As", "As", "As", "As", "Ga", "As", "Ga", "As", "Ga", "As", "Ga", "As", "Al", "Al", "Al", "Al", "As", "As", "As", "As", "Ga", "As", "Ga", "As", "Ga", "As", "Ga", "As", "Al", "Al", "Al", "Al", "As", "As", "As", "As", "Ga", "As", "Ga", "As", "Ga", "As", "Ga", "As", "As", "As", "As", "As", "Al", "Al", "Al", "Al", "Ga", "Ga", "As", "Ga", "Ga", "As", "As", "As", "Al", "As", "Al", "As", "Al", "As", "As", "Al", "Ga", "As", "As", "Ga", "As", "Ga", "Ti", "As", "Ga", "Si", "Si", "Si", "Ti", "Si", "Ti", "Ti", "Ti", "Ti", "Ti", "Ti", "Ti", "Si", "Si", "Si", "Si", "Si", "Si", "Si", "Si", "Si", "Si", "Si", "Si", "Si", "Si", "Si", "Si", "Ti", "Ti", "Ti", "Ti", "Ti", "Ti", "Ti", "Ti", "Si", "Si", "Si", "Si", "Si", "Si", "Si", "Si", "Si", "Si", "Si", "Si", "Si", "Si", "Si", "Si", "Ti", "Ti", "Ti", "Ti", "Ti", "Ti", "Ti", "Ti", "Si", "Si", "Si", "Si"], "cartesian_positions_angstrom": [[2.734, 4.715, -18.508], [-3.238, 3.306, -18.476], [-7.263, 6.106, -18.456], [-1.26, 7.572, -18.457], [-0.887, 2.302, -18.291], [-2.933, 9.408, -18.264], [-4.897, 5.167, -18.264], [1.116, 6.592, -18.246], [2.3, 2.254, -17.428], [-1.695, 5.167, -17.296], [0.278, 9.353, -17.309], [4.322, 6.5, -17.218], [2.702, 8.461, -16.955], [0.675, 4.278, -16.996], [-3.321, 7.086, -16.925], [6.786, 5.704, -16.758], [3.699, 3.985, -16.126], [-2.012, 2.749, -16.096], [-0.137, 7.061, -16.067], [-6.079, 5.525, -16.029], [-3.686, 4.572, -15.968], [0.494, 1.957, -15.899], [-1.916, 9.011, -15.711], [2.296, 6.029, -15.758], [1.764, 8.064, -14.551], [-0.626, 4.722, -14.588], [2.402, 2.104, -14.334], [-0.193, 10.908, -14.237], [-1.89, 7.105, -14.102], [6.028, 7.016, -13.976], [4.288, 5.325, -14.025], [-4.088, 5.834, -13.941], [2.041, 8.565, -12.131], [0.003, 4.281, -12.143], [-1.969, 8.475, -11.993], [-1.95, 2.838, -12.018], [1.989, 2.864, -12.027], [-3.971, 4.292, -12.02], [0.009, 9.911, -11.994], [4.041, 4.198, -11.881], [2.025, 7.092, -10.128], [-6.03, 7.076, -10.047], [-2.003, 7.056, -10.01], [6.016, 7.114, -10.0], [0.008, 5.666, -10.1], [-0.022, 11.359, -10.013], [-4.02, 5.658, -9.997], [4.035, 5.686, -9.972], [2.001, 8.479, -8.069], [2.002, 2.829, -8.038], [-2.003, 8.503, -8.028], [-1.99, 2.858, -8.012], [0.018, 4.268, -8.053], [0.003, 9.91, -8.027], [-4.023, 4.232, -8.008], [4.012, 4.24, -7.999], [-4.015, 5.667, -6.022], [2.007, 7.089, -6.022], [8.029, 5.667, -6.022], [-2.007, 7.089, -6.022], [0.0, 5.667, -6.022], [-2.007, 1.422, -6.022], [4.015, 5.667, -6.022], [2.007, 1.422, -6.022], [2.007, 8.5, -4.015], [-2.007, 8.5, -4.015], [-2.007, 2.833, -4.015], [2.007, 2.833, -4.015], [-4.015, 4.245, -4.015], [0.0, 9.911, -4.015], [0.0, 4.245, -4.015], [4.015, 4.245, -4.015], [-4.015, 5.667, -2.007], [2.007, 7.089, -2.007], [8.029, 5.667, -2.007], [-2.007, 7.089, -2.007], [0.0, 5.667, -2.007], [-2.007, 1.422, -2.007], [4.015, 5.667, -2.007], [2.007, 1.422, -2.007], [2.007, 8.5, 0.0], [-2.007, 8.5, 0.0], [-2.007, 2.833, 0.0], [2.007, 2.833, 0.0], [-4.015, 4.245, 0.0], [0.0, 9.911, 0.0], [0.0, 4.245, 0.0], [4.015, 4.245, 0.0], [-4.015, 5.667, 2.007], [2.007, 7.089, 2.007], [8.029, 5.667, 2.007], [-2.007, 7.089, 2.007], [0.0, 5.667, 2.007], [-2.007, 1.422, 2.007], [4.015, 5.667, 2.007], [2.007, 1.422, 2.007], [2.007, 8.5, 4.015], [-2.007, 8.5, 4.015], [-2.007, 2.833, 4.015], [2.007, 2.833, 4.015], [-4.015, 4.245, 4.015], [0.0, 9.911, 4.015], [0.0, 4.245, 4.015], [4.015, 4.245, 4.015], [-4.015, 5.667, 6.022], [2.007, 7.089, 6.022], [8.029, 5.667, 6.022], [-2.007, 7.089, 6.022], [0.0, 5.667, 6.022], [-2.007, 1.422, 6.022], [4.015, 5.667, 6.022], [2.007, 1.422, 6.022], [0.015, 9.888, 7.996], [4.0, 4.244, 8.026], [-4.019, 4.246, 8.036], [0.007, 4.28, 8.077], [-1.999, 2.862, 7.999], [-2.015, 8.513, 8.012], [1.998, 2.831, 8.031], [2.019, 8.469, 8.071], [0.031, 11.333, 9.962], [-3.978, 5.646, 10.064], [6.012, 7.014, 9.917], [3.988, 5.636, 10.051], [-0.016, 5.709, 10.125], [-2.021, 7.12, 10.019], [-5.995, 7.076, 10.032], [2.021, 7.1, 10.148], [-2.015, 2.806, 11.818], [0.022, 9.859, 11.914], [1.951, 2.909, 11.968], [-3.972, 4.299, 12.128], [-2.034, 8.521, 12.024], [3.978, 4.294, 12.105], [-0.085, 4.271, 12.157], [2.063, 8.514, 12.202], [0.156, 11.287, 13.809], [6.043, 6.996, 13.876], [-1.97, 6.982, 13.918], [3.831, 5.685, 14.202], [1.897, 1.746, 14.115], [-4.112, 5.875, 14.373], [-1.984, 4.195, 14.333], [2.279, 7.798, 14.55], [0.728, 3.965, 14.749], [-0.663, 6.439, 15.899], [1.235, 10.622, 15.936], [3.432, 3.74, 15.962], [-0.146, 1.466, 16.0], [-2.591, 2.284, 16.036], [-2.256, 8.426, 16.124], [-4.394, 4.005, 16.106], [1.913, 5.755, 16.178], [-5.132, 6.915, 16.865], [0.973, 8.298, 17.032], [-0.976, 4.113, 17.001], [4.978, 5.525, 17.043], [-2.73, 6.021, 17.196], [-0.696, 10.26, 17.273], [1.411, 3.265, 17.362], [3.412, 7.475, 17.482], [-1.404, 1.751, 18.292], [-5.49, 4.582, 18.311], [-3.448, 8.853, 18.326], [0.581, 6.03, 18.344], [-7.108, 6.46, 18.482], [-3.09, 3.628, 18.475], [-1.106, 7.866, 18.516], [2.95, 5.045, 18.564], [-3.94, 6.421, 19.421], [0.08, 3.59, 19.464], [2.082, 7.834, 19.529], [6.101, 4.998, 19.458], [-1.534, 5.548, 19.762], [2.497, 2.732, 19.778], [4.525, 6.979, 19.792], [0.478, 9.811, 19.776], [-0.309, 1.244, 20.712], [-4.328, 4.081, 20.706], [-2.331, 8.324, 20.726], [1.684, 5.492, 20.756], [-5.93, 6.051, 21.024], [-1.912, 3.22, 21.054], [0.076, 7.454, 21.056], [4.105, 4.633, 21.057], [-2.76, 5.998, 21.978], [1.264, 3.169, 21.997], [3.274, 7.426, 21.995], [-0.742, 10.243, 21.981], [-4.388, 7.862, 22.223], [-0.382, 5.03, 22.23], [1.629, 9.282, 22.214], [5.659, 6.438, 22.207], [-1.198, 7.813, 23.168], [2.821, 4.964, 23.175], [-3.212, 3.57, 23.153], [-7.207, 6.411, 23.153], [1.218, 6.941, 23.493], [5.226, 4.108, 23.479], [-0.799, 2.7, 23.477], [-4.815, 5.538, 23.481], [2.404, 2.623, 24.45], [-1.591, 5.474, 24.457], [0.407, 9.721, 24.425], [4.412, 6.866, 24.407], [-3.211, 7.445, 24.745], [0.799, 4.583, 24.775], [2.83, 8.868, 24.73], [6.836, 6.015, 24.673]]}}, {"contact_face": "(100)", "contact_strains_percent": [2.2, -4.7], "area_angstrom2": 68.3, "formula": "Al19As41Ga19Si39Ti24", "electron_barrier_eV": 0.86, "hole_barrier_eV": 0.88, "interface_energy_J_per_m2": 1.5, "k_mesh": [6, 2, 1], "largest_force_eV_per_angstrom": 0.118, "relaxation_settled": true, "thickest_mixed_layer_angstrom": 1.4, "contact_atoms": 63, "contact_atoms_over_3.6_angstrom_from_the_semiconductors": 36, "structure_from_the_learned_potential": {"lattice_angstrom": [[0.0, 5.667, 0.0], [-12.044, 0.0, 0.0], [-3.574, -0.477, 39.041]], "species": ["Si", "Ti", "Si", "Ti", "Si", "Si", "Si", "Si", "Si", "Ti", "Ti", "Si", "Si", "Ti", "Ti", "As", "Ti", "Al", "As", "As", "As", "As", "Ga", "As", "Ga", "Ga", "Al", "Al", "As", "Al", "As", "As", "Ga", "As", "Ga", "As", "Ga", "As", "Al", "Al", "Al", "As", "As", "As", "Ga", "As", "Ga", "As", "Ga", "As", "Al", "Al", "Al", "As", "As", "As", "Ga", "As", "Ga", "As", "Ga", "As", "Al", "Al", "Al", "As", "As", "As", "Ga", "As", "Ga", "As", "Ga", "As", "As", "As", "As", "Al", "Al", "Al", "Ga", "Ga", "As", "As", "Ga", "As", "As", "As", "Al", "Al", "As", "Ti", "Ga", "Al", "Ti", "As", "As", "Ti", "Si", "Si", "Ti", "Si", "Si", "Si", "Ti", "Si", "Ti", "Ti", "Si", "Si", "Si", "Si", "Si", "Si", "Si", "Si", "Ti", "Ti", "Ti", "Ti", "Si", "Si", "Si", "Si", "Si", "Si", "Si", "Si", "Ti", "Ti", "Ti", "Ti", "Si", "Si", "Si", "Si", "Si", "Si", "Si", "Si", "Ti", "Ti"], "cartesian_positions_angstrom": [[-1.724, 1.472, -15.314], [-9.913, 5.183, -15.296], [-5.92, 3.241, -15.198], [-3.909, 5.105, -15.193], [-11.896, 3.305, -15.196], [-7.944, 1.333, -15.085], [-8.811, 3.356, -14.085], [-10.975, 1.394, -14.089], [-5.091, 1.304, -14.019], [-0.874, 5.171, -13.988], [-6.866, 5.106, -13.913], [-2.853, 3.348, -13.795], [-2.914, 0.883, -13.28], [-0.907, 2.217, -12.724], [-6.852, 2.375, -12.699], [-4.744, 4.191, -12.501], [-9.91, 5.621, -12.342], [-9.994, 2.77, -11.947], [-11.956, 4.294, -11.753], [-7.917, 4.362, -11.591], [-2.02, 1.49, -10.279], [-6.004, 1.579, -10.222], [-4.09, 5.661, -10.286], [-10.013, 1.334, -9.93], [-0.128, 5.719, -9.792], [-7.846, 5.805, -9.666], [-2.08, 2.77, -8.119], [-5.936, 2.81, -8.083], [-4.003, 4.305, -8.145], [-10.04, 2.867, -7.994], [-0.048, 4.176, -7.949], [-7.985, 4.175, -7.915], [-8.029, 0.0, -6.022], [-10.037, 1.422, -6.022], [-4.015, 0.0, -6.022], [-6.022, 1.422, -6.022], [0.0, 0.0, -6.022], [-2.007, 1.422, -6.022], [-10.037, 2.833, -4.015], [-6.022, 2.833, -4.015], [-2.007, 2.833, -4.015], [-8.029, 4.245, -4.015], [-4.015, 4.245, -4.015], [0.0, 4.245, -4.015], [-8.029, 0.0, -2.007], [-10.037, 1.422, -2.007], [-4.015, 0.0, -2.007], [-6.022, 1.422, -2.007], [0.0, 0.0, -2.007], [-2.007, 1.422, -2.007], [-10.037, 2.833, 0.0], [-6.022, 2.833, 0.0], [-2.007, 2.833, 0.0], [-8.029, 4.245, 0.0], [-4.015, 4.245, 0.0], [0.0, 4.245, 0.0], [-8.029, 0.0, 2.007], [-10.037, 1.422, 2.007], [-4.015, 0.0, 2.007], [-6.022, 1.422, 2.007], [0.0, 0.0, 2.007], [-2.007, 1.422, 2.007], [-10.037, 2.833, 4.015], [-6.022, 2.833, 4.015], [-2.007, 2.833, 4.015], [-8.029, 4.245, 4.015], [-4.015, 4.245, 4.015], [0.0, 4.245, 4.015], [-8.029, 0.0, 6.022], [-10.037, 1.422, 6.022], [-4.015, 0.0, 6.022], [-6.022, 1.422, 6.022], [0.0, 0.0, 6.022], [-2.007, 1.422, 6.022], [-8.017, 4.179, 7.949], [-0.015, 4.2, 7.968], [-4.044, 4.287, 8.115], [-2.044, 2.858, 8.014], [-10.05, 2.815, 8.028], [-6.008, 2.796, 8.097], [-7.888, 5.658, 9.837], [-12.038, 5.557, 9.972], [-10.002, 1.292, 9.977], [-1.964, 1.414, 10.009], [-4.074, 5.808, 10.099], [-6.069, 1.565, 10.261], [-7.673, 4.212, 11.811], [-11.922, 4.16, 12.004], [-2.054, 2.803, 12.009], [-10.426, 2.194, 12.215], [-3.548, 4.754, 12.273], [-7.59, 1.74, 12.814], [-9.705, 5.309, 13.023], [-5.316, 3.254, 13.039], [-1.447, 4.715, 14.112], [-5.496, 0.912, 14.08], [-11.701, 0.947, 14.127], [-7.395, 4.71, 14.275], [-9.268, 2.861, 14.358], [-2.974, 2.642, 14.334], [-4.438, 4.625, 15.328], [-6.495, 2.776, 15.463], [-8.464, 0.886, 15.478], [-0.422, 2.922, 15.493], [-10.461, 4.724, 15.535], [-2.456, 0.73, 15.596], [-10.496, 1.836, 16.569], [-4.443, 1.836, 16.554], [-6.45, 5.563, 16.647], [-8.418, 3.794, 16.66], [-2.445, 3.767, 16.636], [-0.454, 5.573, 16.689], [-3.494, 5.604, 17.883], [-9.498, 5.61, 17.886], [-5.416, 3.718, 17.868], [-11.412, 3.744, 17.898], [-1.43, 1.852, 17.865], [-7.45, 1.833, 17.862], [-7.443, 4.679, 19.025], [-1.442, 4.666, 19.024], [-5.43, 0.93, 19.03], [-11.45, 0.933, 19.034], [-3.458, 2.749, 19.018], [-9.467, 2.747, 19.037], [-6.485, 2.754, 20.27], [-0.442, 2.755, 20.27], [-8.433, 0.918, 20.288], [-2.412, 0.92, 20.26], [-4.462, 4.662, 20.26], [-10.455, 4.676, 20.269], [-10.468, 1.831, 21.429], [-4.436, 1.863, 21.407], [-8.428, 3.75, 21.435], [-2.398, 3.759, 21.396], [-6.481, 5.598, 21.442], [-0.446, 5.594, 21.42], [-9.512, 5.578, 22.69], [-3.48, 5.573, 22.624], [-11.431, 3.758, 22.669], [-5.443, 3.76, 22.682], [-7.461, 1.841, 22.717], [-1.428, 1.842, 22.669]]}, "structure_relaxed_in_r2scan": {"lattice_angstrom": [[0.0, 5.667, 0.0], [-12.044, 0.0, 0.0], [-3.577, -0.486, 39.062]], "species": ["Si", "Ti", "Si", "Ti", "Si", "Si", "Si", "Si", "Si", "Ti", "Ti", "Si", "Si", "Ti", "Ti", "As", "Ti", "Al", "As", "As", "As", "As", "Ga", "As", "Ga", "Ga", "Al", "Al", "As", "Al", "As", "As", "Ga", "As", "Ga", "As", "Ga", "As", "Al", "Al", "Al", "As", "As", "As", "Ga", "As", "Ga", "As", "Ga", "As", "Al", "Al", "Al", "As", "As", "As", "Ga", "As", "Ga", "As", "Ga", "As", "Al", "Al", "Al", "As", "As", "As", "Ga", "As", "Ga", "As", "Ga", "As", "As", "As", "As", "Al", "Al", "Al", "Ga", "Ga", "As", "As", "Ga", "As", "As", "As", "Al", "Al", "As", "Ti", "Ga", "Al", "Ti", "As", "As", "Ti", "Si", "Si", "Ti", "Si", "Si", "Si", "Ti", "Si", "Ti", "Ti", "Si", "Si", "Si", "Si", "Si", "Si", "Si", "Si", "Ti", "Ti", "Ti", "Ti", "Si", "Si", "Si", "Si", "Si", "Si", "Si", "Si", "Ti", "Ti", "Ti", "Ti", "Si", "Si", "Si", "Si", "Si", "Si", "Si", "Si", "Ti", "Ti"], "cartesian_positions_angstrom": [[-1.742, 1.4, -15.33], [-9.911, 5.151, -15.254], [-5.934, 3.249, -15.219], [-3.906, 5.095, -15.181], [-11.914, 3.272, -15.205], [-7.95, 1.302, -15.098], [-8.781, 3.308, -14.11], [-10.949, 1.385, -14.083], [-5.08, 1.323, -14.027], [-0.87, 5.133, -13.972], [-6.853, 5.114, -13.884], [-2.826, 3.288, -13.869], [-2.897, 0.843, -13.234], [-0.918, 2.214, -12.705], [-6.863, 2.336, -12.692], [-4.764, 4.208, -12.547], [-9.963, 5.658, -12.271], [-10.001, 2.816, -11.994], [-11.972, 4.28, -11.731], [-7.964, 4.356, -11.614], [-2.023, 1.504, -10.256], [-6.007, 1.578, -10.219], [-4.083, 5.663, -10.306], [-10.028, 1.383, -9.938], [-0.122, 5.741, -9.791], [-7.878, 5.818, -9.692], [-2.075, 2.778, -8.113], [-5.94, 2.813, -8.085], [-4.004, 4.313, -8.14], [-10.041, 2.886, -7.984], [-0.046, 4.192, -7.944], [-7.986, 4.189, -7.921], [-8.029, 0.0, -6.022], [-10.037, 1.422, -6.022], [-4.015, 0.0, -6.022], [-6.022, 1.422, -6.022], [0.0, 0.0, -6.022], [-2.007, 1.422, -6.022], [-10.037, 2.833, -4.015], [-6.022, 2.833, -4.015], [-2.007, 2.833, -4.015], [-8.029, 4.245, -4.015], [-4.015, 4.245, -4.015], [0.0, 4.245, -4.015], [-8.029, 0.0, -2.007], [-10.037, 1.422, -2.007], [-4.015, 0.0, -2.007], [-6.022, 1.422, -2.007], [0.0, 0.0, -2.007], [-2.007, 1.422, -2.007], [-10.037, 2.833, 0.0], [-6.022, 2.833, 0.0], [-2.007, 2.833, 0.0], [-8.029, 4.245, 0.0], [-4.015, 4.245, 0.0], [0.0, 4.245, 0.0], [-8.029, 0.0, 2.007], [-10.037, 1.422, 2.007], [-4.015, 0.0, 2.007], [-6.022, 1.422, 2.007], [0.0, 0.0, 2.007], [-2.007, 1.422, 2.007], [-10.037, 2.833, 4.015], [-6.022, 2.833, 4.015], [-2.007, 2.833, 4.015], [-8.029, 4.245, 4.015], [-4.015, 4.245, 4.015], [0.0, 4.245, 4.015], [-8.029, 0.0, 6.022], [-10.037, 1.422, 6.022], [-4.015, 0.0, 6.022], [-6.022, 1.422, 6.022], [0.0, 0.0, 6.022], [-2.007, 1.422, 6.022], [-8.018, 4.179, 7.936], [-0.011, 4.21, 7.961], [-4.037, 4.294, 8.107], [-2.033, 2.864, 8.02], [-10.048, 2.815, 8.028], [-6.004, 2.802, 8.093], [-7.896, 5.636, 9.845], [-12.034, 5.562, 9.966], [-10.002, 1.289, 9.966], [-1.95, 1.44, 10.014], [-4.062, 5.834, 10.09], [-6.084, 1.564, 10.245], [-7.678, 4.166, 11.807], [-11.893, 4.154, 11.986], [-2.069, 2.78, 12.048], [-10.377, 2.198, 12.214], [-3.531, 4.79, 12.262], [-7.579, 1.763, 12.765], [-9.695, 5.341, 13.036], [-5.295, 3.276, 13.016], [-1.454, 4.73, 14.061], [-5.548, 0.934, 14.084], [-11.697, 0.924, 14.12], [-7.417, 4.711, 14.266], [-9.243, 2.847, 14.374], [-2.998, 2.611, 14.344], [-4.438, 4.635, 15.282], [-6.472, 2.806, 15.475], [-8.47, 0.875, 15.516], [-0.473, 2.931, 15.468], [-10.459, 4.722, 15.513], [-2.426, 0.727, 15.611], [-10.522, 1.839, 16.555], [-4.457, 1.822, 16.561], [-6.454, 5.548, 16.655], [-8.446, 3.772, 16.674], [-2.488, 3.771, 16.665], [-0.427, 5.569, 16.733], [-3.464, 5.64, 17.897], [-9.498, 5.625, 17.898], [-5.415, 3.709, 17.887], [-11.439, 3.721, 17.914], [-1.431, 1.855, 17.841], [-7.446, 1.832, 17.856], [-7.446, 4.671, 19.025], [-1.44, 4.67, 19.042], [-5.454, 0.91, 19.053], [-11.475, 0.922, 19.067], [-3.439, 2.759, 19.047], [-9.451, 2.76, 19.061], [-6.461, 2.768, 20.282], [-0.425, 2.783, 20.29], [-8.447, 0.906, 20.289], [-2.424, 0.906, 20.276], [-4.451, 4.67, 20.262], [-10.454, 4.672, 20.274], [-10.459, 1.825, 21.46], [-4.444, 1.839, 21.433], [-8.441, 3.735, 21.448], [-2.426, 3.728, 21.42], [-6.471, 5.594, 21.451], [-0.432, 5.602, 21.438], [-9.504, 5.569, 22.705], [-3.434, 5.578, 22.633], [-11.453, 3.749, 22.654], [-5.437, 3.763, 22.671], [-7.456, 1.844, 22.739], [-1.428, 1.834, 22.692]]}}, {"contact_face": "(111)", "contact_strains_percent": [5.9, -4.7], "area_angstrom2": 91.0, "formula": "Al28As61Ga32Si49Ti33", "electron_barrier_eV": 0.88, "hole_barrier_eV": 0.86, "interface_energy_J_per_m2": 1.17, "rough_electron_barriers_at_the_semiconductors_upper_and_lower_faces_from_the_field_in_its_middle_eV": [0.82, 0.95], "k_mesh": [4, 4, 1], "largest_force_eV_per_angstrom": 0.046, "relaxation_settled": true, "thickest_mixed_layer_angstrom": 0.9, "contact_atoms": 82, "contact_atoms_over_3.6_angstrom_from_the_semiconductors": 49, "structure_from_the_learned_potential": {"lattice_angstrom": [[8.029, 5.667, 0.0], [-8.029, 5.667, 0.0], [-2.315, 2.014, 43.111]], "species": ["Si", "Si", "Si", "Si", "Si", "Si", "Si", "Si", "Si", "Si", "Si", "Si", "Ti", "Ti", "Ti", "Ti", "Ti", "Ti", "Ti", "Ti", "As", "As", "Ga", "Ga", "Ga", "As", "As", "Ga", "As", "Al", "Al", "Al", "As", "As", "Al", "As", "As", "As", "As", "Ga", "Ga", "Ga", "As", "Ga", "Al", "Al", "Al", "Al", "As", "As", "As", "As", "Ga", "As", "Ga", "As", "Ga", "As", "Ga", "As", "Al", "Al", "Al", "Al", "As", "As", "As", "As", "Ga", "As", "Ga", "As", "Ga", "As", "Ga", "As", "Al", "Al", "Al", "Al", "As", "As", "As", "As", "Ga", "As", "Ga", "As", "Ga", "As", "Ga", "As", "Al", "Al", "Al", "Al", "As", "As", "As", "As", "Ga", "As", "Ga", "As", "Ga", "As", "Ga", "As", "As", "As", "As", "As", "Al", "Al", "Al", "Al", "Ga", "As", "Ga", "Ga", "Ga", "As", "As", "As", "Al", "As", "Al", "As", "Al", "As", "Al", "As", "Ga", "As", "As", "Ga", "As", "As", "Ga", "Ti", "Ga", "As", "Si", "Ti", "Ti", "Ti", "Ti", "Ti", "Ti", "Ti", "Ti", "Si", "Si", "Si", "Si", "Si", "Si", "Si", "Si", "Si", "Si", "Si", "Si", "Si", "Si", "Si", "Si", "Ti", "Ti", "Ti", "Ti", "Ti", "Ti", "Ti", "Ti", "Si", "Si", "Si", "Si", "Si", "Si", "Si", "Si", "Si", "Si", "Si", "Si", "Si", "Si", "Si", "Si", "Ti", "Ti", "Ti", "Ti", "Ti", "Ti", "Ti", "Ti", "Si", "Si", "Si", "Si"], "cartesian_positions_angstrom": [[-0.669, 5.912, -17.8], [5.334, 4.503, -17.728], [3.272, 8.784, -17.725], [1.271, 1.717, -17.644], [-2.262, 7.773, -17.54], [3.732, 6.353, -17.451], [-6.349, 5.004, -17.372], [-0.396, 3.56, -17.364], [1.022, 7.88, -16.688], [-3.116, 4.994, -16.628], [7.0, 6.394, -16.585], [2.922, 3.66, -16.532], [-4.612, 6.928, -16.234], [-0.708, 9.586, -16.23], [1.317, 5.465, -16.205], [-2.807, 2.518, -16.201], [-1.399, 6.757, -15.41], [0.468, 2.626, -15.229], [-5.42, 4.103, -15.204], [4.741, 5.44, -15.15], [2.99, 7.247, -14.85], [-2.79, 8.626, -14.724], [-2.627, 4.612, -14.248], [-0.024, 11.098, -14.163], [0.494, 8.005, -14.128], [-5.887, 6.745, -14.036], [-1.74, 1.739, -13.973], [-0.031, 5.181, -13.916], [3.967, 4.464, -12.276], [-2.119, 8.676, -12.143], [1.957, 8.572, -12.068], [2.199, 2.732, -12.078], [-3.973, 4.209, -12.136], [-0.064, 10.017, -11.925], [-2.008, 2.762, -11.791], [0.098, 4.038, -11.818], [-2.01, 7.105, -10.195], [2.018, 7.12, -10.085], [-5.979, 7.071, -10.024], [3.961, 5.601, -10.097], [-3.99, 5.667, -10.088], [0.02, 5.714, -10.021], [5.978, 7.006, -9.884], [0.002, 11.368, -9.919], [-2.023, 8.465, -8.086], [2.023, 8.503, -8.035], [2.014, 2.834, -8.024], [-2.011, 2.858, -7.987], [-4.007, 4.257, -8.056], [4.007, 4.232, -8.047], [0.004, 4.262, -8.03], [-0.001, 9.873, -7.994], [-4.015, 5.667, -6.022], [2.007, 7.089, -6.022], [8.029, 5.667, -6.022], [-2.007, 7.089, -6.022], [0.0, 5.667, -6.022], [-2.007, 1.422, -6.022], [4.015, 5.667, -6.022], [2.007, 1.422, -6.022], [2.007, 8.5, -4.015], [-2.007, 8.5, -4.015], [-2.007, 2.833, -4.015], [2.007, 2.833, -4.015], [-4.015, 4.245, -4.015], [0.0, 9.911, -4.015], [0.0, 4.245, -4.015], [4.015, 4.245, -4.015], [-4.015, 5.667, -2.007], [2.007, 7.089, -2.007], [8.029, 5.667, -2.007], [-2.007, 7.089, -2.007], [0.0, 5.667, -2.007], [-2.007, 1.422, -2.007], [4.015, 5.667, -2.007], [2.007, 1.422, -2.007], [2.007, 8.5, 0.0], [-2.007, 8.5, 0.0], [-2.007, 2.833, 0.0], [2.007, 2.833, 0.0], [-4.015, 4.245, 0.0], [0.0, 9.911, 0.0], [0.0, 4.245, 0.0], [4.015, 4.245, 0.0], [-4.015, 5.667, 2.007], [2.007, 7.089, 2.007], [8.029, 5.667, 2.007], [-2.007, 7.089, 2.007], [0.0, 5.667, 2.007], [-2.007, 1.422, 2.007], [4.015, 5.667, 2.007], [2.007, 1.422, 2.007], [2.007, 8.5, 4.015], [-2.007, 8.5, 4.015], [-2.007, 2.833, 4.015], [2.007, 2.833, 4.015], [-4.015, 4.245, 4.015], [0.0, 9.911, 4.015], [0.0, 4.245, 4.015], [4.015, 4.245, 4.015], [-4.015, 5.667, 6.022], [2.007, 7.089, 6.022], [8.029, 5.667, 6.022], [-2.007, 7.089, 6.022], [0.0, 5.667, 6.022], [-2.007, 1.422, 6.022], [4.015, 5.667, 6.022], [2.007, 1.422, 6.022], [0.005, 4.212, 7.982], [-4.019, 4.211, 8.028], [0.003, 9.92, 8.07], [3.999, 4.281, 8.08], [-2.03, 8.537, 7.976], [2.026, 2.83, 8.025], [2.001, 8.482, 8.05], [-2.009, 2.804, 8.05], [0.02, 5.648, 9.945], [-2.011, 7.035, 9.886], [-4.027, 5.639, 10.014], [0.014, 11.388, 10.064], [3.986, 5.644, 10.165], [-5.987, 7.094, 10.063], [1.99, 7.113, 10.107], [5.997, 7.082, 10.111], [-2.131, 8.622, 11.693], [0.022, 4.116, 11.856], [2.157, 2.864, 12.045], [-4.025, 4.348, 12.114], [-2.103, 2.846, 12.103], [-0.086, 9.923, 12.153], [2.079, 8.506, 12.153], [4.045, 4.371, 12.279], [0.186, 5.753, 13.573], [-1.895, 7.136, 13.585], [2.331, 6.827, 14.097], [6.859, 5.305, 14.257], [-5.759, 7.427, 14.259], [5.659, 7.437, 14.326], [-4.053, 5.304, 14.476], [0.149, 8.383, 14.571], [-6.638, 5.225, 14.859], [-0.123, 4.232, 15.466], [-2.304, 8.758, 15.535], [4.211, 5.184, 15.592], [2.577, 8.813, 15.728], [0.086, 1.764, 15.74], [-1.779, 6.139, 15.855], [-4.401, 7.616, 16.564], [-2.372, 3.306, 16.611], [1.522, 6.157, 16.622], [-0.417, 10.359, 16.725], [1.94, 3.74, 16.968], [-4.056, 5.13, 17.045], [-0.158, 7.911, 17.079], [5.95, 6.535, 17.141], [-6.797, 6.578, 17.839], [-2.851, 9.537, 17.871], [3.288, 7.979, 17.898], [-0.84, 5.192, 18.014], [1.681, 9.852, 18.12], [3.532, 5.638, 18.189], [-0.386, 2.788, 18.204], [-2.425, 7.115, 18.209], [-3.078, 4.263, 19.147], [2.964, 2.851, 19.067], [0.963, 7.096, 19.117], [6.96, 5.686, 19.155], [-4.84, 6.066, 19.44], [1.201, 4.635, 19.444], [-0.81, 8.901, 19.441], [5.201, 7.476, 19.501], [0.521, 1.878, 20.38], [-1.498, 6.131, 20.403], [4.531, 4.72, 20.366], [2.526, 8.964, 20.376], [-1.218, 3.675, 20.757], [-3.247, 7.926, 20.722], [2.786, 6.511, 20.741], [0.804, 10.761, 20.738], [-3.93, 5.143, 21.651], [2.091, 3.733, 21.645], [0.08, 7.974, 21.648], [6.116, 6.565, 21.667], [-3.531, 2.756, 21.933], [-5.521, 7.01, 21.903], [0.496, 5.585, 21.926], [-1.511, 9.843, 21.906], [1.806, 9.894, 22.839], [-0.206, 2.817, 22.856], [-2.2, 7.051, 22.825], [3.806, 5.649, 22.832], [0.058, 0.364, 23.2], [-1.956, 4.597, 23.223], [4.089, 3.192, 23.15], [2.066, 7.436, 23.195], [5.432, 7.515, 24.118], [-4.632, 6.081, 24.095], [1.39, 4.686, 24.136], [-0.596, 8.923, 24.096], [-4.374, 3.626, 24.466], [1.662, 2.234, 24.41], [-0.369, 6.479, 24.474], [5.662, 5.062, 24.411]]}, "structure_relaxed_in_r2scan": {"lattice_angstrom": [[8.029, 5.667, 0.0], [-8.029, 5.667, 0.0], [-2.264, 2.029, 43.126]], "species": ["Si", "Si", "Si", "Si", "Si", "Si", "Si", "Si", "Si", "Si", "Si", "Si", "Ti", "Ti", "Ti", "Ti", "Ti", "Ti", "Ti", "Ti", "As", "As", "Ga", "Ga", "Ga", "As", "As", "Ga", "As", "Al", "Al", "Al", "As", "As", "Al", "As", "As", "As", "As", "Ga", "Ga", "Ga", "As", "Ga", "Al", "Al", "Al", "Al", "As", "As", "As", "As", "Ga", "As", "Ga", "As", "Ga", "As", "Ga", "As", "Al", "Al", "Al", "Al", "As", "As", "As", "As", "Ga", "As", "Ga", "As", "Ga", "As", "Ga", "As", "Al", "Al", "Al", "Al", "As", "As", "As", "As", "Ga", "As", "Ga", "As", "Ga", "As", "Ga", "As", "Al", "Al", "Al", "Al", "As", "As", "As", "As", "Ga", "As", "Ga", "As", "Ga", "As", "Ga", "As", "As", "As", "As", "As", "Al", "Al", "Al", "Al", "Ga", "As", "Ga", "Ga", "Ga", "As", "As", "As", "Al", "As", "Al", "As", "Al", "As", "Al", "As", "Ga", "As", "As", "Ga", "As", "As", "Ga", "Ti", "Ga", "As", "Si", "Ti", "Ti", "Ti", "Ti", "Ti", "Ti", "Ti", "Ti", "Si", "Si", "Si", "Si", "Si", "Si", "Si", "Si", "Si", "Si", "Si", "Si", "Si", "Si", "Si", "Si", "Ti", "Ti", "Ti", "Ti", "Ti", "Ti", "Ti", "Ti", "Si", "Si", "Si", "Si", "Si", "Si", "Si", "Si", "Si", "Si", "Si", "Si", "Si", "Si", "Si", "Si", "Ti", "Ti", "Ti", "Ti", "Ti", "Ti", "Ti", "Ti", "Si", "Si", "Si", "Si"], "cartesian_positions_angstrom": [[-0.66, 5.899, -17.797], [5.35, 4.52, -17.724], [3.292, 8.783, -17.733], [1.304, 1.712, -17.658], [-2.255, 7.774, -17.543], [3.736, 6.347, -17.438], [-6.355, 4.998, -17.358], [-0.376, 3.544, -17.375], [1.015, 7.862, -16.679], [-3.143, 5.001, -16.626], [7.019, 6.402, -16.578], [2.916, 3.657, -16.564], [-4.612, 6.949, -16.19], [-0.696, 9.596, -16.211], [1.304, 5.457, -16.199], [-2.808, 2.516, -16.194], [-1.401, 6.738, -15.418], [0.5, 2.585, -15.233], [-5.441, 4.098, -15.198], [4.791, 5.442, -15.131], [2.985, 7.212, -14.903], [-2.74, 8.627, -14.715], [-2.659, 4.592, -14.268], [0.018, 11.109, -14.142], [0.539, 7.903, -14.146], [-5.86, 6.72, -13.988], [-1.718, 1.686, -13.963], [-0.087, 5.138, -13.92], [3.956, 4.459, -12.269], [-2.124, 8.681, -12.129], [1.919, 8.604, -12.06], [2.191, 2.733, -12.07], [-3.981, 4.2, -12.145], [-0.08, 10.035, -11.902], [-2.002, 2.755, -11.81], [0.101, 4.041, -11.812], [-2.009, 7.104, -10.185], [2.008, 7.133, -10.082], [-5.983, 7.069, -10.014], [3.948, 5.614, -10.1], [-3.993, 5.661, -10.095], [0.024, 5.711, -10.019], [5.959, 7.021, -9.873], [-0.013, 11.391, -9.909], [-2.023, 8.473, -8.086], [2.018, 8.509, -8.037], [2.017, 2.837, -8.025], [-2.02, 2.866, -7.982], [-4.012, 4.267, -8.052], [4.007, 4.245, -8.046], [0.003, 4.264, -8.023], [-0.005, 9.885, -7.99], [-4.015, 5.667, -6.022], [2.007, 7.089, -6.022], [8.029, 5.667, -6.022], [-2.007, 7.089, -6.022], [0.0, 5.667, -6.022], [-2.007, 1.422, -6.022], [4.015, 5.667, -6.022], [2.007, 1.422, -6.022], [2.007, 8.5, -4.015], [-2.007, 8.5, -4.015], [-2.007, 2.833, -4.015], [2.007, 2.833, -4.015], [-4.015, 4.245, -4.015], [0.0, 9.911, -4.015], [0.0, 4.245, -4.015], [4.015, 4.245, -4.015], [-4.015, 5.667, -2.007], [2.007, 7.089, -2.007], [8.029, 5.667, -2.007], [-2.007, 7.089, -2.007], [0.0, 5.667, -2.007], [-2.007, 1.422, -2.007], [4.015, 5.667, -2.007], [2.007, 1.422, -2.007], [2.007, 8.5, 0.0], [-2.007, 8.5, 0.0], [-2.007, 2.833, 0.0], [2.007, 2.833, 0.0], [-4.015, 4.245, 0.0], [0.0, 9.911, 0.0], [0.0, 4.245, 0.0], [4.015, 4.245, 0.0], [-4.015, 5.667, 2.007], [2.007, 7.089, 2.007], [8.029, 5.667, 2.007], [-2.007, 7.089, 2.007], [0.0, 5.667, 2.007], [-2.007, 1.422, 2.007], [4.015, 5.667, 2.007], [2.007, 1.422, 2.007], [2.007, 8.5, 4.015], [-2.007, 8.5, 4.015], [-2.007, 2.833, 4.015], [2.007, 2.833, 4.015], [-4.015, 4.245, 4.015], [0.0, 9.911, 4.015], [0.0, 4.245, 4.015], [4.015, 4.245, 4.015], [-4.015, 5.667, 6.022], [2.007, 7.089, 6.022], [8.029, 5.667, 6.022], [-2.007, 7.089, 6.022], [0.0, 5.667, 6.022], [-2.007, 1.422, 6.022], [4.015, 5.667, 6.022], [2.007, 1.422, 6.022], [0.006, 4.222, 7.982], [-4.018, 4.222, 8.019], [0.0, 9.927, 8.058], [4.001, 4.284, 8.059], [-2.026, 8.534, 7.98], [2.024, 2.833, 8.027], [2.0, 8.492, 8.047], [-2.007, 2.811, 8.051], [0.024, 5.664, 9.944], [-2.014, 7.031, 9.888], [-4.033, 5.646, 10.01], [0.011, 11.388, 10.052], [3.985, 5.641, 10.141], [-5.999, 7.096, 10.056], [1.996, 7.124, 10.098], [5.996, 7.08, 10.094], [-2.127, 8.637, 11.683], [0.019, 4.13, 11.849], [2.158, 2.873, 12.038], [-4.027, 4.345, 12.094], [-2.098, 2.846, 12.098], [-0.084, 9.928, 12.127], [2.067, 8.509, 12.161], [4.04, 4.39, 12.239], [0.143, 5.754, 13.591], [-1.94, 7.134, 13.582], [2.293, 6.806, 14.086], [6.905, 5.315, 14.26], [-5.793, 7.444, 14.258], [5.678, 7.438, 14.323], [-3.975, 5.226, 14.499], [0.135, 8.396, 14.548], [-6.555, 5.248, 14.999], [-0.152, 4.214, 15.48], [-2.304, 8.755, 15.52], [4.236, 5.152, 15.676], [2.562, 8.769, 15.751], [0.068, 1.752, 15.736], [-1.773, 6.131, 15.858], [-4.407, 7.6, 16.53], [-2.416, 3.292, 16.583], [1.498, 6.136, 16.638], [-0.437, 10.344, 16.738], [1.993, 3.757, 17.0], [-4.099, 5.12, 17.046], [-0.174, 7.902, 17.063], [5.905, 6.525, 17.172], [-6.796, 6.585, 17.833], [-2.855, 9.529, 17.895], [3.258, 7.994, 17.95], [-0.863, 5.168, 18.029], [1.623, 9.851, 18.186], [3.538, 5.648, 18.214], [-0.459, 2.75, 18.227], [-2.438, 7.099, 18.206], [-3.111, 4.263, 19.154], [2.903, 2.831, 19.124], [0.926, 7.087, 19.134], [6.927, 5.694, 19.184], [-4.862, 6.059, 19.449], [1.186, 4.626, 19.454], [-0.833, 8.896, 19.443], [5.175, 7.477, 19.525], [0.537, 1.876, 20.388], [-1.494, 6.126, 20.399], [4.532, 4.712, 20.39], [2.528, 8.952, 20.409], [-1.196, 3.678, 20.755], [-3.22, 7.926, 20.739], [2.805, 6.504, 20.764], [0.825, 10.759, 20.755], [-3.903, 5.15, 21.652], [2.131, 3.752, 21.652], [0.122, 7.994, 21.643], [6.15, 6.584, 21.673], [-3.526, 2.749, 21.967], [-5.518, 6.998, 21.933], [0.482, 5.574, 21.954], [-1.504, 9.841, 21.932], [1.816, 9.906, 22.864], [-0.201, 2.827, 22.86], [-2.202, 7.062, 22.828], [3.807, 5.657, 22.866], [0.088, 0.385, 23.22], [-1.926, 4.617, 23.233], [4.112, 3.203, 23.178], [2.085, 7.453, 23.218], [5.499, 7.526, 24.137], [-4.574, 6.099, 24.133], [1.444, 4.698, 24.156], [-0.538, 8.927, 24.122], [-4.288, 3.641, 24.48], [1.717, 2.25, 24.408], [-0.313, 6.482, 24.458], [5.738, 5.071, 24.405]]}}], "notes_on_the_results": {"notes": ["in cells 1 and 3 the two interfaces together are rich in the semiconductor's anions, as the search could choose among a face's endings and add atoms; a real contact with fewer to draw on could have another barrier", "the search could add or remove atoms at the chemical potentials given, as if from a reservoir, and the interface energy includes what that gained; had the two crystals been their only source, with pure elements left over or the alloy's proportions shifted, the same cells would give 1.77 J/m², or less if those elements reacted in turn"]}, "run_times": ["structure search with the learned potential PET-MAD, 7 runs (94 to 223 atoms): 540 to 1,190 s each on 16 vCPUs (AMD EPYC).", "r²SCAN relaxation in our DFT code, 4 runs (94 to 209 atoms): 83 to 544 s each on 16 vCPUs (AMD EPYC, Intel Xeon).", "r²SCAN single point in our DFT code (94 atoms): 228 s on 16 vCPUs (AMD EPYC).", "r²SCAN single point in our DFT code, 2 runs (203 to 209 atoms): 203 to 353 s each on 60 vCPUs (AMD EPYC).", "r²SCAN single point in our DFT code (142 atoms): 382 s on 16 vCPUs (Intel Xeon)."]}